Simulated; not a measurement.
{"formula": "MgZnSeS", "space_group": "R3m", "property": "doping limits", "method": {"name": "r²SCAN supercells of the charged native defects, at one k-point, corrected for their size, and set against HSE06's band edges", "program": "VASP 6.6.1, with our DFT code for the band edges and the permittivity, and pydefect 0.10.1 for the correction", "known_error": "Where two crystals' limits differed by 0.75 eV or more, the one with the lower value had reached the higher measured carrier density in 26 of 26 p-type pairs, mostly against three oxides, and 36 of 47 n-type ones, and in wide gaps the limits can be too hopeful by 0.7 eV or more."}, "notes": ["A limit is the Fermi level at which the first of these native defects costs nothing, and says nothing of whether a dopant dissolves or is shallow.", "The remaining notes are on the crystal's structure and ground state.", "The gap in r²SCAN is typically 20 to 30% too narrow, by our tests."], "values": {"host_band_gap_eV": 3.02, "p_type_limit_above_valence_band_eV": -0.17, "n_type_limit_below_conduction_band_eV": -0.12, "growth_for_these_limits": "the best for each doping"}, "structure": {"cell": {"a": 4.011, "c": 19.619}, "sites": [["Mg", "3a", 0, 0, 0], ["Zn", "3a", 0, 0, 0.4923], ["Se", "3a", 0, 0, 0.8683], ["S", "3a", 0, 0, 0.3731]], "relaxed_in": "r²SCAN", "starting_structure": "a calculated one from the Alexandria database"}, "ground_state": {"method": "r²SCAN", "program": "our DFT code", "energy_above_hull_meV_per_atom": 26, "magnetic_order": "none"}, "notes_on_the_results": {"notes": ["The limits are from vacancies of Mg, Zn, Se and S; interstitial Mg, Zn, Se and S; the antisites S on Mg, S on Zn, Se on Mg, Se on Zn, Mg on S, Mg on Se, Zn on S and Zn on Se. Net charges are in brackets, with any spin. With its electrons paired, each is taken at its usual charges, or, if it has none, at growing charges of both signs, up to one that is too great for it, and beyond 4 only as far as its ions' full charges lead. Unpaired electrons are tried where one of those states has a level for them. A listed state needn't be the defect's stable one anywhere in the gap, and at a high charge may include carriers that the host traps beside it. The supercell has 48 atoms, and its images lie 10.6 Å apart. There, at one mean-value k-point, away from Γ, VASP relaxed 106 defect structures with PBEsol, and then, with r²SCAN, each defect's best at each charge that it held. A relaxation stops, often at its first step in the second functional, once it is predicted to gain under 4 meV more in the first or 8 meV in the second, and that gain is counted. One that runs out of steps may have up to 50 meV left. The size correction (after Kumagai and Oba) uses a static permittivity of 7.6 to 7.9 by axis.", "Aligned by the mean electrostatic potential, HSE06's valence-band top lies 0.36 eV below r²SCAN's, and its conduction-band bottom 0.13 eV above r²SCAN's, whose gap is 2.53 eV with the supercell's settings. The chemical potentials are bounded by the crystal's competing phases, calculated in our DFT code with r²SCAN at 0 K. Any lower form of its own formula is ignored. These energies put the crystal 26 meV per atom above its competing phases of other formulas, which is within the functional's error, so it is taken as level with them, which narrows the chemical potentials' range or fixes them.", "p-type limit: −0.17 eV, counted from the valence-band top into the gap, and so inside the band. Only with the Fermi level there would interstitial Zn (2+) cost nothing. In a gap this wide, the error in that edge leaves it open whether p-type doping is hindered. This is with chemical potentials, counted from the elements at 0 K, of −3.09 eV for Mg, −1.70 eV for Zn, 0.00 eV for Se and −0.26 eV for S, in equilibrium with elemental Se, solid MgS from the Materials Project, solid ZnSe from the Materials Project and solid ZnS from the Materials Project.", "In that growth, with the Fermi level at the valence-band top, the formation energies, in the order in which the donors would pin it, are 0.33 eV for interstitial Zn (2+), 0.50 eV for interstitial Mg (2+), 0.82 eV for Se on Zn (2+), 0.86 eV for the Se vacancy (2+), 1.40 eV for Se on Mg (2+), 1.47 eV for the S vacancy (2+), 1.87 eV for S on Zn (2+), 3.74 eV for Zn on S (4+), 3.77 eV for Zn on Se (4+), 3.90 eV for Mg on Se (4+), 4.21 eV for Mg on S (4+), 1.09 eV for Se on Zn (+, spin 1/2), 3.60 eV for Zn on Se (3+, spin 1/2), 2.47 eV for S on Mg (2+), 3.75 eV for Zn on S (3+, spin 1/2), 3.92 eV for Mg on Se (3+, spin 1/2), 1.39 eV for Se on Mg (+, spin 1/2), 4.33 eV for Mg on S (3+, spin 1/2), 3.36 eV for Zn on Se (2+), 3.62 eV for Zn on S (2+), 1.92 eV for S on Zn (+, spin 1/2), 4.44 eV for Mg on Se (2+), 2.32 eV for S on Mg (+, spin 1/2), 4.76 eV for Mg on S (2+), 2.65 eV for interstitial Zn (+, spin 1/2), 2.94 eV for the S vacancy (+, spin 1/2), 4.71 eV for Zn on Se (+, spin 1/2), 5.87 eV for Zn on S (+, spin 1/2), 6.14 eV for Mg on Se (+, spin 1/2) and 6.69 eV for Mg on S (+, spin 1/2). Where a defect costs more at a greater charge, by these energies it never takes that charge with the Fermi level in the gap. Interstitial Zn (2+) has 1 S at 2.39 Å and 3 Se at 2.46 Å.", "n-type limit: −0.12 eV, counted from the conduction-band bottom into the gap, and so inside the band. Only with the Fermi level there would the Mg vacancy (2−) and the Zn vacancy (2−) cost nothing. In a gap this wide, the error in that edge leaves it open whether n-type doping is hindered. This is with chemical potentials, counted from the elements at 0 K, of −1.37 eV for Mg, 0.00 eV for Zn, −1.70 eV for Se and −1.99 eV for S, in equilibrium with elemental Zn, solid MgS from the Materials Project and solid ZnSe from the Materials Project.", "In that growth, with the Fermi level at the conduction-band bottom, the formation energies, in the order in which the acceptors would pin it, are 0.24 eV for the Mg vacancy (2−), 0.24 eV for the Zn vacancy (2−), 3.26 eV for the Se vacancy (3−, spin 1/2), 2.24 eV for the Se vacancy (2−), 5.40 eV for Zn on Se (4−), 4.05 eV for Zn on Se (3−, spin 1/2), 2.78 eV for interstitial S (2−), 2.88 eV for Zn on Se (2−), 6.20 eV for Mg on Se (4−), 3.20 eV for the S vacancy (2−), 5.04 eV for Mg on Se (3−, spin 1/2), 3.52 eV for Se on Mg (2−), 3.60 eV for interstitial Se (2−), 7.40 eV for Zn on S (4−), 3.75 eV for S on Mg (2−), 5.90 eV for Zn on S (3−, spin 1/2), 6.56 eV for Mg on S (3−, spin 1/2), 4.47 eV for Mg on Se (2−), 2.30 eV for the Se vacancy (−, spin 1/2), 2.37 eV for the Zn vacancy (−, spin 1/2), 9.67 eV for Mg on S (4−), 4.95 eV for Zn on S (2−), 2.48 eV for the S vacancy (−, spin 1/2), 2.58 eV for the Mg vacancy (−, spin 1/2), 5.42 eV for Mg on S (2−), 2.72 eV for Zn on Se (−, spin 1/2), 3.72 eV for interstitial S (−, spin 1/2), 4.19 eV for Se on Mg (−, spin 1/2), 4.20 eV for Zn on S (−, spin 1/2), 4.22 eV for interstitial Se (−, spin 1/2), 4.39 eV for Mg on Se (−, spin 1/2), 4.61 eV for S on Mg (−, spin 1/2) and 5.31 eV for Mg on S (−, spin 1/2). Where a defect costs more at a greater charge, by these energies it never takes that charge with the Fermi level in the gap. For S on Mg (4−) and Se on Mg (4−) there is only a rough estimate from PBEsol, by which each would pin the Fermi level later. Around the Mg vacancy (2−), its 3 nearest S (at first 2.44 Å away) move about 0.05 Å inwards, and its nearest Se (at first 2.58 Å away) moves about 0.1 Å inwards.", "HSE06 often falls short in a gap this wide. DD-RSH-CAM, a hybrid whose exact exchange follows the crystal's screening in r²SCAN, puts the band edges 3.9 eV apart, by our DFT code and without spin–orbit coupling. With its edges in place of HSE06's, the same defects would give a p-type limit of 0.29 eV and an n-type limit of 0.26 eV. In our tests on four oxides and nitrides, published n-type limits lay within about 0.2 eV of DD-RSH-CAM's, and three p-type ones between the two hybrids'.", "S on Mg (4+), S on Mg (3+), S on Zn (4+), S on Zn (3+), Se on Mg (4+), Se on Mg (3+), Se on Zn (4+) and Se on Zn (3+) are left out, since each doesn't hold that charge here, and takes electrons from the valence band or from distant atoms. Whether a defect holds a charge was tested only in PBEsol or r²SCAN, so a state that is left out might be held with the Fermi level between r²SCAN's band edge and HSE06's. The p-type limit lies beyond r²SCAN's own band edge, so such a state could pin the Fermi level sooner. A hole or an electron in a wide orbital that is made of a band's own states is taken to move with that band's edge from r²SCAN to HSE06. The formation energies above include that change, which is 0.36 eV for the Mg vacancy (−, spin 1/2) and 0.36 eV for the Zn vacancy (−, spin 1/2)."]}, "run_times": {"this_property": ["Our DFT code, r²SCAN single point (4 atoms, 108 k-points): 4 s on 4 vCPUs (AMD EPYC).", "Our DFT code, HSE06 single point (4 atoms, 108 k-points): 11 s on 16 vCPUs (AMD EPYC).", "Our DFT code, r²SCAN single point with band energies (4 atoms, 196 k-points, bands at 4 k-points): 5 s on 4 vCPUs (AMD EPYC).", "Our DFT code, r²SCAN DFPT Γ-point phonons, permittivity and Born charges with their ground state (4 atoms, 196 k-points, further k-points of its own for the field's response): 27 s on 4 vCPUs (AMD EPYC).", "pydefect, finite-size charge corrections, 169 runs: 1 to 4 s each on 4 vCPUs, summing to 6.8 min.", "Our DFT code, r²SCAN DFPT permittivity and Born charges with their ground state (4 atoms, 196 k-points, further k-points of its own for the field's response): 22 s on 4 vCPUs (AMD EPYC).", "Our DFT code, RPA@r²SCAN dielectric matrix at one q-point with its ground state (4 atoms, 4 k-points, 818 empty bands, 150 eV screening cutoff): 8 s on 4 vCPUs (AMD EPYC).", "Our DFT code, DD-RSH-CAM single point (4 atoms, 108 k-points): 15 s on 16 vCPUs (AMD EPYC).", "Its runs, timed or not, include those on the perfect crystal, and any on an element, but not those behind its hull of competing phases."]}}